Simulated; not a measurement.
{"material": "amorphous SiO₂/largely crystalline HfO₂ with an oxide layer of 50% Al and 50% W", "family": "dipole layers between amorphous silica and largely crystalline hafnia", "design": {"dopant": "Al", "codopant": "W", "share": 50}, "added_cations_1e14_per_cm2": {"Al": 3.63, "W": 3.63}, "method": "Learned potentials made this structure. NEP89 quenched the two films, and PET-MAD relaxed them, and then, with every mass set to 25 u, melted the middle of the stack at 5000 K, held it at 3200 K for 4.5 ps, cooled it to 1400 K in 9 ps and then to 100 K, and relaxed it. r²SCAN at 500 eV (PAW, Γ point, dipole correction) then relaxed it for up to 12 steps, towards 0.12 eV/Å. Atoms tagged 0 stayed where the potentials put them, and those tagged 2 moved as one body. The undoped stacks' and crystalline oxides' values were calculated beforehand in the DFT code, with the same PAW files. A threshold shift is the vacuum step of a blank, which is the same stack with a layer of HfO₂, less this stack's.", "check_against_measurements": "This method missed its check: for six elements, differences between mean shifts were 0.32 V off, where 0.25 was allowed and predicting no change gives 0.44. That supports a large change's direction, and not its size. The other quantities are unchecked. Measured with Al alone, in other stacks: +40 mV for each 10¹⁴/cm² (Suarez-Segovia et al., IEEE Electron Device Letters), and +0.12 V for 0.56 nm of its oxide (Zheng et al., IEEE Transactions on Electron Devices, 2022). No measured shift was compared for W.", "limits": "There is no silicon channel, gate metal or fixed charge, and the layer was put at the interface by hand. The potentials have no explicit long-range electrostatics. PET-MAD's energies favour large dipoles more than r²SCAN's do, so it probably exaggerates differences between layers. The slab's free faces can set its gap. The melt's height is fixed by an assumed volume for each oxide, which the added thickness mostly repeats.", "note": "This is one small glass. Its step scatters from glass to glass by 0.6 to 1.2 V, depending on the layer, so only the mean of many is a prediction. A state's shares are as the DFT code divides it among the atoms, and another division would give other shares.", "zero_of_the_shifts": "The blank only adds HfO₂ to HfO₂, which should shift nothing, yet its vacuum step lies 0.26 ± 0.05 V from that of the stack with no layer, for an unknown cause. So the zero of these shifts is unsure by about that much, and those from the blank were mostly more negative than the measured ones.", "threshold_shift_of_all_cells_V": {"mean": 0.095, "standard_error": 0.073, "cells": 124, "mean_from_the_stack_with_no_layer": 0.362}, "r2SCAN": {"vacuum_step_hafnia_less_silica_eV": -1.704, "slab_gap_eV": 3.389, "highest_filled_state_shares": {"Si": 0.01, "O": 0.97, "Hf": 0.0, "Al": 0.0, "W": 0.02}, "lowest_empty_state_shares": {"Si": 0.0, "O": 0.38, "Hf": 0.11, "Al": 0.01, "W": 0.51}, "threshold_shift_V": 0.176, "largest_force_left_eV_per_angstrom": 0.085, "dopants": {"Al": {"effective_coordination_number": 4.56, "oxygen_bond_angstrom": 1.815, "share_of_its_oxygens_on_Si": 0.21, "share_of_its_oxygens_on_Hf": 0.58}, "W": {"effective_coordination_number": 3.99, "oxygen_bond_angstrom": 1.797, "share_of_its_oxygens_on_Si": 0.06, "share_of_its_oxygens_on_Hf": 0.53}}, "Si_O_Si_bridges": 44, "oxygens_on_one_Si": 8, "O_O_bonds": 0}, "structure_from_the_learned_potentials": {"cell_angstrom": [10.5, 10.5, 30.0], "elements": "Si O O O O O O O O O Si O Si O O Si Si Si O O O O Si O O O O O Si O O Si O O O Si Si O O O O O O O O Si O Si O O Si Si Si O Si Si Si Si O O Si O O Si O O O Si O O Si O O O Hf Hf Hf O O Hf Hf O O O O Hf O O O Hf O O Hf O O O Hf O O Hf Hf Hf O Hf O O O O Hf O Hf O O O Hf Hf O O O O Hf O Hf O Hf O O O O Hf O O O O O O O Hf O O O O Hf Hf O O O O Al O W W Al Al O O O O O W O O O O O O O O Al W", "tags": "10111111100010110000100100100100111111000100100010111111100011001100011121121111111122221112121212122121122122222111212221212212122211211121122211111111111111111111111111", "positions_angstrom": [[6.742, 4.09, 11.498], [1.604, 3.578, 8.821], [9.175, 1.472, 9.838], [0.184, 3.076, 11.061], [7.4, 5.435, 12.17], [8.092, 9.697, 10.052], [7.411, 10.409, 12.6], [6.184, 4.563, 10.043], [5.598, 9.612, 10.803], [5.848, 6.997, 9.183], [1.526, 3.075, 7.287], [8.261, 9.441, 5.556], [9.311, 2.236, 11.254], [1.726, 1.472, 7.222], [9.703, 6.895, 12.001], [0.679, 7.497, 11.703], [8.939, 3.014, 6.202], [4.393, 4.19, 7.229], [9.164, 0.213, 7.679], [5.529, 4.785, 6.171], [4.249, 1.339, 10.536], [5.599, 0.946, 6.385], [9.341, 0.075, 6.062], [1.13, 7.939, 13.204], [7.541, 5.536, 7.741], [2.897, 3.779, 6.624], [4.85, 7.805, 14.644], [0.413, 10.182, 5.8], [8.28, 0.438, 9.0], [1.565, 6.206, 11.2], [4.138, 5.215, 8.462], [7.196, 8.347, 6.188], [2.81, 5.111, 13.231], [7.283, 7.96, 11.888], [1.47, 1.015, 9.985], [0.169, 8.423, 14.451], [1.593, 9.811, 9.711], [0.563, 1.31, 14.873], [1.435, 9.415, 8.04], [3.192, 10.084, 6.152], [8.231, 4.339, 5.499], [9.48, 1.358, 12.594], [5.116, 2.912, 7.925], [6.744, 0.899, 8.715], [8.378, 6.628, 9.906], [7.1, 5.345, 6.181], [7.702, 2.66, 7.226], [7.386, 6.855, 8.684], [3.052, 9.478, 10.302], [7.171, 6.848, 5.501], [1.501, 2.682, 10.203], [5.052, 5.667, 9.7], [8.716, 0.27, 13.527], [7.997, 3.119, 11.339], [4.407, 10.325, 10.001], [8.192, 6.692, 11.52], [7.095, 9.452, 11.328], [1.708, 10.411, 6.783], [7.702, 8.119, 7.718], [9.097, 1.572, 5.411], [3.084, 4.004, 14.357], [4.193, 4.442, 15.489], [4.488, 10.1, 8.381], [6.295, 1.896, 7.523], [0.676, 8.748, 10.598], [9.413, 3.516, 14.962], [5.653, 8.899, 6.206], [4.717, 10.113, 6.772], [10.487, 3.394, 6.713], [2.662, 3.535, 11.117], [2.744, 5.17, 11.598], [4.095, 5.825, 10.991], [4.728, 5.981, 24.589], [1.309, 2.514, 20.861], [5.58, 5.924, 18.988], [6.167, 9.484, 23.062], [7.536, 0.181, 16.771], [4.913, 3.99, 17.941], [9.662, 7.299, 15.127], [5.58, 2.239, 19.037], [2.172, 7.885, 20.422], [3.583, 9.338, 20.486], [3.862, 2.754, 20.314], [6.156, 6.176, 20.891], [2.286, 5.983, 24.538], [0.916, 2.483, 23.057], [9.979, 9.482, 24.589], [5.052, 0.734, 22.771], [8.995, 6.29, 20.605], [2.974, 4.81, 17.29], [8.844, 9.229, 20.214], [10.301, 7.733, 22.774], [2.774, 0.906, 20.429], [5.053, 7.732, 22.776], [1.419, 6.022, 20.905], [10.302, 4.234, 22.773], [10.416, 9.895, 19.051], [2.286, 2.483, 24.53], [7.09, 8.468, 16.46], [8.833, 4.231, 24.166], [6.17, 2.482, 23.067], [6.093, 3.844, 16.202], [9.979, 5.982, 24.589], [7.438, 7.771, 20.434], [9.202, 9.904, 17.494], [5.052, 4.231, 22.775], [2.328, 0.73, 22.575], [2.182, 6.434, 16.821], [0.918, 5.983, 23.063], [2.286, 9.486, 24.536], [3.58, 4.23, 24.163], [7.537, 2.485, 24.545], [7.58, 4.228, 22.582], [9.555, 1.202, 19.743], [2.451, 4.265, 20.455], [8.404, 6.798, 16.508], [7.58, 0.738, 22.582], [8.178, 0.716, 14.997], [7.579, 7.732, 22.581], [4.727, 9.482, 24.586], [3.58, 0.731, 24.161], [4.337, 0.661, 19.078], [6.167, 5.981, 23.065], [3.55, 5.72, 19.323], [3.581, 7.731, 24.164], [7.537, 9.486, 24.536], [6.359, 9.54, 20.995], [2.33, 4.234, 22.577], [0.998, 9.41, 20.927], [8.832, 7.732, 24.165], [9.981, 2.481, 24.586], [10.301, 0.732, 22.771], [5.541, 3.347, 12.242], [9.678, 9.504, 13.76], [4.728, 2.48, 24.589], [1.434, 0.825, 18.961], [6.56, 2.169, 20.741], [7.859, 0.586, 20.529], [7.537, 5.984, 24.538], [9.83, 3.79, 19.73], [1.303, 8.369, 18.588], [2.33, 7.732, 22.58], [0.917, 9.483, 23.061], [8.833, 0.732, 24.165], [6.73, 0.25, 18.826], [7.148, 4.376, 19.025], [3.339, 1.396, 15.96], [5.614, 8.035, 19.096], [4.302, 2.121, 12.093], [1.845, 3.893, 15.507], [4.636, 1.069, 14.864], [5.18, 8.159, 16.259], [0.375, 2.397, 19.157], [5.154, 9.64, 19.612], [1.112, 8.901, 15.662], [6.745, 2.2, 17.246], [4.438, 0.519, 13.169], [7.362, 5.291, 15.899], [9.664, 5.627, 17.71], [8.811, 5.146, 19.245], [10.296, 2.388, 17.42], [5.15, 6.464, 16.998], [5.84, 2.409, 14.821], [7.626, 6.789, 18.557], [5.562, 10.268, 15.865], [3.655, 8.787, 17.032], [3.407, 2.612, 13.638], [1.784, 3.78, 18.575], [1.977, 8.151, 16.928], [0.26, 2.764, 15.71]]}, "structure_after_r2SCAN": {"cell_angstrom": [10.5, 10.5, 30.0], "elements": "Si O O O O O O O O O Si O Si O O Si Si Si O O O O Si O O O O O Si O O Si O O O Si Si O O O O O O O O Si O Si O O Si Si Si O Si Si Si Si O O Si O O Si O O O Si O O Si O O O Hf Hf Hf O O Hf Hf O O O O Hf O O O Hf O O Hf O O O Hf O O Hf Hf Hf O Hf O O O O Hf O Hf O O O Hf Hf O O O O Hf O Hf O Hf O O O O Hf O O O O O O O Hf O O O O Hf Hf O O O O Al O W W Al Al O O O O O W O O O O O O O O Al W", "tags": "10111111100010110000100100100100111111000100100010111111100011001100011121121111111122221112121212122121122122222111212221212212122211211121122211111111111111111111111111", "positions_angstrom": [[6.766, 4.139, 11.461], [1.604, 3.578, 8.821], [9.143, 1.549, 9.772], [0.196, 3.172, 10.982], [7.404, 5.482, 12.154], [8.123, 9.715, 10.062], [7.494, 10.47, 12.58], [6.232, 4.591, 9.994], [5.617, 9.668, 10.82], [5.848, 6.997, 9.183], [1.526, 3.075, 7.287], [8.261, 9.441, 5.556], [9.34, 2.313, 11.171], [1.726, 1.472, 7.222], [9.738, 6.923, 11.991], [0.702, 7.505, 11.598], [8.939, 3.014, 6.202], [4.393, 4.19, 7.229], [9.164, 0.213, 7.679], [5.529, 4.785, 6.171], [4.232, 1.378, 10.467], [5.599, 0.946, 6.385], [9.341, 0.075, 6.062], [1.279, 8.005, 13.03], [7.541, 5.536, 7.741], [2.897, 3.779, 6.624], [5.059, 8.051, 14.441], [0.413, 10.182, 5.8], [8.28, 0.438, 9.0], [1.552, 6.198, 11.06], [4.138, 5.215, 8.462], [7.196, 8.347, 6.188], [2.799, 5.213, 13.137], [7.321, 8.01, 11.913], [1.442, 1.023, 9.983], [0.399, 8.571, 14.288], [1.596, 9.826, 9.687], [0.765, 1.551, 14.725], [1.435, 9.415, 8.04], [3.192, 10.084, 6.152], [8.231, 4.339, 5.499], [9.618, 1.398, 12.455], [5.116, 2.912, 7.925], [6.744, 0.899, 8.715], [8.382, 6.659, 9.909], [7.1, 5.345, 6.181], [7.702, 2.66, 7.226], [7.386, 6.855, 8.684], [3.049, 9.51, 10.308], [7.171, 6.848, 5.501], [1.511, 2.682, 10.184], [5.07, 5.667, 9.677], [8.857, 0.353, 13.409], [8.022, 3.165, 11.37], [4.413, 10.347, 9.995], [8.217, 6.737, 11.521], [7.119, 9.495, 11.336], [1.708, 10.411, 6.783], [7.702, 8.119, 7.718], [9.097, 1.572, 5.411], [3.23, 4.164, 14.262], [4.405, 4.654, 15.291], [4.488, 10.1, 8.381], [6.295, 1.896, 7.523], [0.654, 8.753, 10.513], [9.617, 3.756, 14.777], [5.653, 8.899, 6.206], [4.717, 10.113, 6.772], [10.487, 3.394, 6.713], [2.696, 3.527, 11.102], [2.74, 5.201, 11.514], [4.115, 5.836, 10.962], [5.095, 6.291, 24.367], [1.652, 2.804, 20.653], [5.907, 6.208, 18.771], [6.534, 9.794, 22.84], [7.79, 0.357, 16.604], [5.229, 4.257, 17.722], [9.962, 7.437, 15.01], [5.918, 2.554, 18.855], [2.503, 8.187, 20.194], [3.929, 9.616, 20.252], [4.2, 3.058, 20.102], [6.47, 6.501, 20.674], [2.653, 6.293, 24.316], [1.283, 2.793, 22.835], [10.346, 9.793, 24.367], [5.419, 1.044, 22.549], [9.318, 6.581, 20.394], [3.273, 5.099, 17.11], [9.191, 9.514, 19.99], [10.668, 8.043, 22.552], [3.106, 1.185, 20.199], [5.42, 8.042, 22.553], [1.76, 6.33, 20.691], [10.669, 4.544, 22.551], [10.745, 10.197, 18.818], [2.653, 2.794, 24.308], [7.361, 8.668, 16.229], [9.199, 4.542, 23.944], [6.536, 2.793, 22.845], [6.334, 4.022, 15.963], [10.346, 6.293, 24.366], [7.781, 8.066, 20.207], [9.496, 10.135, 17.294], [5.419, 4.542, 22.552], [2.695, 1.041, 22.353], [2.441, 6.694, 16.628], [1.284, 6.294, 22.841], [2.653, 9.797, 24.313], [3.947, 4.541, 23.941], [7.904, 2.796, 24.323], [7.947, 4.539, 22.36], [9.912, 1.48, 19.567], [2.783, 4.562, 20.247], [8.651, 6.97, 16.328], [7.947, 1.048, 22.36], [8.404, 0.922, 14.852], [7.946, 8.043, 22.359], [5.094, 9.792, 24.364], [3.947, 1.041, 23.938], [4.687, 0.959, 18.888], [6.533, 6.292, 22.842], [3.873, 5.992, 19.111], [3.948, 8.041, 23.942], [7.904, 9.796, 24.313], [6.698, 9.828, 20.778], [2.697, 4.545, 22.354], [1.363, 9.74, 20.699], [9.198, 8.042, 23.943], [10.347, 2.792, 24.364], [10.668, 1.042, 22.549], [5.53, 3.416, 12.151], [9.835, 9.602, 13.637], [5.094, 2.79, 24.367], [1.779, 1.131, 18.726], [6.92, 2.46, 20.544], [8.207, 0.874, 20.322], [7.904, 6.294, 24.315], [10.144, 4.051, 19.574], [1.605, 8.654, 18.369], [2.696, 8.043, 22.358], [1.284, 9.793, 22.839], [9.2, 1.042, 23.943], [7.067, 0.531, 18.64], [7.436, 4.632, 18.886], [3.562, 1.568, 15.927], [5.961, 8.34, 18.839], [4.252, 2.237, 11.982], [2.046, 4.103, 15.446], [4.776, 1.238, 14.741], [5.431, 8.409, 16.048], [0.718, 2.689, 18.958], [5.499, 9.932, 19.393], [1.385, 9.13, 15.423], [7.02, 2.441, 17.033], [4.454, 0.641, 13.082], [7.579, 5.492, 15.725], [9.936, 5.819, 17.514], [9.115, 5.386, 19.078], [10.501, 2.642, 17.275], [5.357, 6.719, 16.8], [6.0, 2.554, 14.632], [7.932, 7.031, 18.356], [5.814, 10.476, 15.709], [3.909, 9.053, 16.812], [3.497, 2.741, 13.597], [2.078, 4.051, 18.39], [2.247, 8.407, 16.706], [0.447, 3.001, 15.559]]}, "run_times": ["melt and quench of 2 cells with the learned potential PET-MAD, 64 runs (170 atoms): 2,884 to 5,459 s each on 4 vCPUs (AMD EPYC).", "r²SCAN relaxation, 127 runs (170 atoms): 126 to 1,342 s each on 16 vCPUs (AMD EPYC, Intel Xeon).", "HSE06 single point, 4 runs (170 atoms): 478 to 1,537 s each on 16 vCPUs (AMD EPYC, Intel Xeon)."]}